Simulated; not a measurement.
{"material": "amorphous SiO₂/largely crystalline HfO₂ with an oxide layer of 50% Ga and 50% Ta", "family": "dipole layers between amorphous silica and largely crystalline hafnia", "design": {"dopant": "Ta", "codopant": "Ga", "share": 50}, "added_cations_1e14_per_cm2": {"Ga": 3.63, "Ta": 3.63}, "method": "Learned potentials made this structure. NEP89 quenched the two films, and PET-MAD relaxed them, and then, with every mass set to 25 u, melted the middle of the stack at 5000 K, held it at 3200 K for 4.5 ps, cooled it to 1400 K in 9 ps and then to 100 K, and relaxed it. r²SCAN at 500 eV (PAW, Γ point, dipole correction) then relaxed it for up to 12 steps, towards 0.12 eV/Å. Atoms tagged 0 stayed where the potentials put them, and those tagged 2 moved as one body. The undoped stacks' and crystalline oxides' values were calculated beforehand in the DFT code, with the same PAW files. A threshold shift is the vacuum step of a blank, which is the same stack with a layer of HfO₂, less this stack's.", "check_against_measurements": "This method missed its check: for six elements, differences between mean shifts were 0.32 V off, where 0.25 was allowed and predicting no change gives 0.44. That supports a large change's direction, and not its size. The other quantities are unchecked. No measured shift was compared for Ga.", "limits": "There is no silicon channel, gate metal or fixed charge, and the layer was put at the interface by hand. The potentials have no explicit long-range electrostatics. PET-MAD's energies favour large dipoles more than r²SCAN's do, so it probably exaggerates differences between layers. The slab's free faces can set its gap. The melt's height is fixed by an assumed volume for each oxide, which the added thickness mostly repeats.", "note": "This is one small glass. Its step scatters from glass to glass by 0.6 to 1.2 V, depending on the layer, so only the mean of many is a prediction. A state's shares are as the DFT code divides it among the atoms, and another division would give other shares.", "zero_of_the_shifts": "The blank only adds HfO₂ to HfO₂, which should shift nothing, yet its vacuum step lies 0.26 ± 0.05 V from that of the stack with no layer, for an unknown cause. So the zero of these shifts is unsure by about that much, and those from the blank were mostly more negative than the measured ones.", "threshold_shift_of_all_cells_V": {"mean": 0.022, "standard_error": 0.058, "cells": 127, "mean_from_the_stack_with_no_layer": 0.29}, "r2SCAN": {"vacuum_step_hafnia_less_silica_eV": -1.018, "slab_gap_eV": 3.49, "highest_filled_state_shares": {"Si": 0.0, "O": 0.94, "Hf": 0.04, "Ga": 0.02, "Ta": 0.0}, "lowest_empty_state_shares": {"Si": 0.02, "O": 0.35, "Hf": 0.01, "Ga": 0.12, "Ta": 0.49}, "threshold_shift_V": -0.522, "largest_force_left_eV_per_angstrom": 0.09, "dopants": {"Ga": {"effective_coordination_number": 4.36, "oxygen_bond_angstrom": 1.884, "share_of_its_oxygens_on_Si": 0.19, "share_of_its_oxygens_on_Hf": 0.62}, "Ta": {"effective_coordination_number": 4.54, "oxygen_bond_angstrom": 1.911, "share_of_its_oxygens_on_Si": 0.21, "share_of_its_oxygens_on_Hf": 0.68}}, "Si_O_Si_bridges": 44, "oxygens_on_one_Si": 8, "O_O_bonds": 0}, "structure_from_the_learned_potentials": {"cell_angstrom": [10.5, 10.5, 30.0], "elements": "Si O Si O O O O Si Si Si O Si Si O O O O O Si O O O Si Si O O Si O O Si Si O Si O O O O O Si O O Si O O O O O Si Si O O O O Si Si O O O O O O Si Si O O O O Si O Si O O O Hf Hf O Hf Hf O Hf Hf O O O O O O O O O Hf Hf Hf O O O O O O O Hf Hf Hf Hf O O O O Hf O O O Hf O O Hf O O O O O Hf O O O O O Hf O O O O Hf O Hf Hf Hf Hf O O O O O Hf Ga O O O O Ta Ga O O O O O Ga O Ta Ga Ta O Ta O O O O O", "tags": "111110010000110110011101010101100001001110000101001011000001110010111011222111211211211111222111121211121212111112122212112122121112111112111221111111111111111111111111", "positions_angstrom": [[6.471, 7.003, 9.971], [9.892, 9.304, 13.021], [2.824, 3.431, 10.571], [1.958, 9.805, 16.017], [4.057, 2.535, 9.921], [4.228, 0.771, 6.322], [3.615, 0.023, 8.676], [10.463, 6.242, 10.45], [8.544, 1.323, 6.438], [1.654, 8.799, 6.942], [7.317, 7.693, 6.419], [6.32, 3.353, 6.474], [8.113, 5.603, 12.02], [6.385, 2.955, 10.859], [10.498, 6.438, 8.863], [6.764, 6.046, 11.242], [9.219, 5.286, 10.879], [3.289, 8.769, 6.773], [4.272, 9.977, 7.291], [6.904, 8.466, 10.548], [10.482, 1.221, 12.355], [8.655, 6.768, 13.036], [1.027, 1.058, 6.153], [5.533, 3.087, 9.441], [3.034, 5.487, 8.339], [8.847, 2.048, 15.885], [7.544, 6.204, 7.061], [10.238, 7.676, 11.192], [8.376, 9.32, 8.302], [5.345, 2.014, 14.849], [6.363, 3.391, 12.432], [3.107, 3.1, 7.448], [0.102, 6.146, 7.283], [7.594, 2.522, 5.889], [7.888, 10.376, 6.022], [7.837, 10.485, 12.296], [9.104, 5.886, 6.754], [1.35, 9.315, 8.484], [1.553, 1.215, 11.904], [9.591, 10.419, 10.388], [1.295, 5.696, 11.144], [2.081, 4.222, 7.983], [1.308, 1.248, 7.758], [0.946, 4.78, 6.976], [2.177, 1.953, 5.375], [2.219, 2.707, 11.891], [8.712, 1.345, 8.082], [6.724, 9.959, 11.191], [7.343, 9.203, 7.022], [6.665, 4.953, 6.481], [5.066, 4.268, 12.922], [1.139, 9.95, 5.895], [6.488, 9.34, 15.901], [4.142, 5.6, 9.505], [8.544, 0.18, 9.206], [5.803, 9.532, 7.414], [6.145, 2.661, 7.952], [0.892, 7.412, 6.633], [7.179, 6.339, 8.64], [7.707, 4.231, 12.777], [1.646, 3.612, 9.439], [9.454, 0.0, 12.026], [2.012, 0.276, 8.87], [4.918, 3.121, 5.637], [3.549, 4.885, 10.855], [10.025, 1.533, 5.793], [1.716, 0.7, 10.374], [9.976, 7.712, 12.814], [5.373, 4.652, 9.109], [3.613, 2.255, 6.148], [4.84, 7.042, 9.725], [7.062, 0.428, 9.921], [2.05, 9.633, 22.776], [9.056, 7.961, 23.907], [0.317, 5.525, 22.298], [0.381, 8.928, 20.74], [9.079, 2.618, 21.703], [5.456, 7.736, 16.185], [9.065, 4.535, 22.804], [0.246, 5.622, 18.163], [5.479, 7.908, 20.084], [7.306, 6.716, 24.034], [8.995, 4.688, 17.299], [7.212, 1.104, 21.522], [5.554, 1.569, 23.481], [9.083, 1.595, 19.801], [9.899, 9.272, 18.542], [3.437, 3.891, 18.236], [0.302, 6.258, 20.327], [5.481, 1.881, 19.614], [3.797, 0.234, 23.314], [7.298, 0.233, 23.325], [5.553, 7.97, 23.9], [0.625, 7.39, 16.539], [3.812, 3.607, 21.282], [6.268, 2.155, 13.516], [2.055, 1.725, 19.727], [3.808, 9.156, 24.617], [5.482, 9.863, 19.117], [9.056, 1.565, 23.497], [0.412, 0.34, 19.623], [7.844, 0.319, 15.954], [3.7, 0.282, 19.522], [3.817, 5.528, 22.297], [3.919, 6.289, 20.326], [2.055, 1.569, 23.479], [7.023, 6.65, 16.891], [2.045, 7.062, 22.1], [1.85, 2.817, 17.625], [3.84, 1.041, 21.466], [6.135, 1.655, 16.205], [5.761, 6.407, 14.572], [2.058, 2.635, 21.696], [5.567, 4.542, 22.794], [0.266, 3.638, 18.622], [0.296, 0.231, 23.324], [5.547, 7.062, 22.094], [3.806, 6.714, 24.037], [7.488, 8.95, 20.272], [0.302, 9.151, 24.625], [4.754, 3.461, 15.463], [7.135, 0.374, 19.627], [7.296, 9.154, 24.625], [2.095, 6.607, 18.543], [2.066, 4.539, 22.795], [0.307, 6.71, 24.043], [7.265, 3.334, 18.276], [7.321, 5.526, 22.296], [0.307, 3.607, 21.331], [3.182, 8.042, 12.175], [7.934, 0.616, 17.852], [5.555, 9.634, 22.765], [9.113, 2.572, 17.739], [3.769, 8.902, 20.614], [5.269, 2.915, 17.846], [9.237, 7.886, 20.18], [5.553, 2.663, 21.715], [2.052, 7.965, 23.905], [5.541, 4.944, 18.11], [3.696, 6.145, 16.183], [0.337, 1.11, 21.546], [9.059, 7.058, 22.099], [9.05, 9.629, 22.779], [2.09, 7.825, 20.171], [1.82, 6.22, 15.607], [9.501, 9.676, 15.747], [5.312, 10.007, 11.99], [7.326, 3.612, 21.277], [0.734, 7.138, 13.664], [0.382, 9.266, 16.858], [3.824, 5.798, 18.34], [1.283, 4.786, 16.604], [2.723, 5.624, 13.916], [4.845, 7.512, 18.184], [4.239, 0.87, 14.546], [9.055, 6.749, 18.565], [2.928, 0.806, 15.889], [2.354, 0.183, 12.864], [4.48, 5.143, 14.518], [2.086, 6.605, 12.468], [7.466, 5.463, 18.21], [4.157, 8.644, 14.677], [3.841, 9.498, 13.103], [7.108, 6.196, 20.128], [3.689, 1.305, 17.613], [1.988, 2.319, 15.758], [0.364, 1.107, 17.721], [2.053, 9.652, 18.923]]}, "structure_after_r2SCAN": {"cell_angstrom": [10.5, 10.5, 30.0], "elements": "Si O Si O O O O Si Si Si O Si Si O O O O O Si O O O Si Si O O Si O O Si Si O Si O O O O O Si O O Si O O O O O Si Si O O O O Si Si O O O O O O Si Si O O O O Si O Si O O O Hf Hf O Hf Hf O Hf Hf O O O O O O O O O Hf Hf Hf O O O O O O O Hf Hf Hf Hf O O O O Hf O O O Hf O O Hf O O O O O Hf O O O O O Hf O O O O Hf O Hf Hf Hf Hf O O O O O Hf Ga O O O O Ta Ga O O O O O Ga O Ta Ga Ta O Ta O O O O O", "tags": "111110010000110110011101010101100001001110000101001011000001110010111011222111211211211111222111121211121212111112122212112122121112111112111221111111111111111111111111", "positions_angstrom": [[6.476, 7.0, 9.967], [9.992, 9.293, 12.948], [2.83, 3.459, 10.581], [2.109, 9.729, 15.712], [4.094, 2.578, 9.967], [4.228, 0.771, 6.322], [3.615, 0.023, 8.676], [10.424, 6.207, 10.434], [8.544, 1.323, 6.438], [1.654, 8.799, 6.942], [7.317, 7.693, 6.419], [6.32, 3.353, 6.474], [8.095, 5.626, 12.018], [6.528, 2.944, 10.741], [10.498, 6.438, 8.863], [6.728, 6.06, 11.26], [9.151, 5.29, 10.834], [3.289, 8.769, 6.773], [4.272, 9.977, 7.291], [6.965, 8.447, 10.52], [10.498, 1.231, 12.333], [8.685, 6.786, 13.008], [1.027, 1.058, 6.153], [5.554, 3.105, 9.427], [3.034, 5.487, 8.339], [9.056, 1.916, 15.581], [7.544, 6.204, 7.061], [10.228, 7.657, 11.133], [8.376, 9.32, 8.302], [5.53, 1.899, 14.668], [6.468, 3.318, 12.319], [3.107, 3.1, 7.448], [0.102, 6.146, 7.283], [7.594, 2.522, 5.889], [7.888, 10.376, 6.022], [7.892, 10.414, 12.286], [9.104, 5.886, 6.754], [1.35, 9.315, 8.484], [1.575, 1.229, 11.902], [9.622, 10.426, 10.355], [1.227, 5.61, 11.129], [2.081, 4.222, 7.983], [1.308, 1.248, 7.758], [0.946, 4.78, 6.976], [2.177, 1.953, 5.375], [2.229, 2.725, 11.893], [8.712, 1.345, 8.082], [6.768, 9.923, 11.176], [7.343, 9.203, 7.022], [6.665, 4.953, 6.481], [5.079, 4.065, 12.742], [1.139, 9.95, 5.895], [6.73, 9.175, 15.582], [4.146, 5.627, 9.493], [8.544, 0.18, 9.206], [5.803, 9.532, 7.414], [6.145, 2.661, 7.952], [0.892, 7.412, 6.633], [7.179, 6.339, 8.64], [7.724, 4.238, 12.757], [1.662, 3.599, 9.433], [9.508, -0.014, 11.987], [2.012, 0.276, 8.87], [4.918, 3.121, 5.637], [3.524, 4.943, 10.845], [10.025, 1.533, 5.793], [1.727, 0.729, 10.363], [10.029, 7.696, 12.759], [5.371, 4.669, 9.112], [3.613, 2.255, 6.148], [4.85, 7.066, 9.696], [7.08, 0.419, 9.928], [2.279, 9.534, 22.49], [9.285, 7.863, 23.621], [0.546, 5.426, 22.012], [0.594, 8.826, 20.475], [9.306, 2.524, 21.431], [5.678, 7.608, 15.902], [9.295, 4.437, 22.518], [0.436, 5.496, 17.939], [5.708, 7.829, 19.811], [7.536, 6.618, 23.748], [9.236, 4.563, 17.031], [7.446, 1.016, 21.241], [5.783, 1.471, 23.195], [9.302, 1.497, 19.52], [10.075, 9.184, 18.312], [3.659, 3.776, 17.989], [0.489, 6.151, 20.041], [5.711, 1.779, 19.342], [4.026, 0.135, 23.028], [7.527, 0.135, 23.039], [5.783, 7.871, 23.614], [0.851, 7.291, 16.356], [4.039, 3.512, 21.008], [6.463, 2.048, 13.35], [2.264, 1.617, 19.454], [4.038, 9.057, 24.331], [5.699, 9.774, 18.856], [9.286, 1.467, 23.211], [0.607, 0.249, 19.363], [8.048, 0.196, 15.67], [3.909, 0.179, 19.242], [4.046, 5.43, 22.011], [4.163, 6.201, 20.049], [2.285, 1.471, 23.193], [7.22, 6.424, 16.512], [2.274, 6.964, 21.814], [2.067, 2.731, 17.376], [4.062, 0.945, 21.182], [6.328, 1.485, 15.996], [5.853, 6.277, 14.25], [2.288, 2.537, 21.422], [5.796, 4.444, 22.508], [0.473, 3.507, 18.379], [0.525, 0.133, 23.038], [5.776, 6.963, 21.808], [4.035, 6.616, 23.751], [7.704, 8.861, 20.009], [0.531, 9.053, 24.339], [4.988, 3.353, 15.305], [7.36, 0.281, 19.349], [7.525, 9.056, 24.339], [2.32, 6.47, 18.31], [2.295, 4.441, 22.509], [0.536, 6.612, 23.757], [7.485, 3.237, 17.955], [7.551, 5.427, 22.01], [0.536, 3.514, 21.056], [3.166, 8.032, 12.043], [8.155, 0.505, 17.566], [5.785, 9.536, 22.479], [9.328, 2.451, 17.429], [3.973, 8.807, 20.323], [5.482, 2.821, 17.593], [9.435, 7.778, 19.888], [5.783, 2.567, 21.436], [2.282, 7.866, 23.619], [5.762, 4.829, 17.958], [3.908, 5.998, 16.009], [0.556, 1.022, 21.269], [9.288, 6.96, 21.813], [9.279, 9.53, 22.493], [2.3, 7.737, 19.892], [2.023, 6.13, 15.458], [9.687, 9.517, 15.557], [5.332, 9.974, 11.905], [7.557, 3.524, 20.986], [0.803, 7.108, 13.555], [0.593, 9.172, 16.648], [4.055, 5.691, 18.107], [1.494, 4.665, 16.392], [2.824, 5.566, 13.759], [5.111, 7.418, 17.905], [4.41, 0.778, 14.333], [9.252, 6.658, 18.246], [3.078, 0.725, 15.648], [2.384, 0.172, 12.82], [4.581, 5.016, 14.324], [2.132, 6.556, 12.347], [7.684, 5.348, 17.912], [4.277, 8.541, 14.518], [3.867, 9.452, 12.999], [7.367, 6.117, 19.844], [3.876, 1.195, 17.35], [2.203, 2.268, 15.492], [0.572, 0.977, 17.438], [2.245, 9.541, 18.615]]}, "run_times": ["melt and quench of 2 cells with the learned potential PET-MAD, 64 runs (168 atoms): 1,980 to 5,431 s each on 4 vCPUs (AMD EPYC, Intel Xeon).", "r²SCAN relaxation, 128 runs (168 atoms): 87 to 1,129 s each on 16 vCPUs (AMD EPYC, Intel Xeon).", "HSE06 single point, 4 runs (168 atoms): 411 to 964 s each on 16 vCPUs (AMD EPYC, Intel Xeon)."]}